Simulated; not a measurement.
{"formula": "LiBa2Ag3Sb4", "space_group": "P-4m2", "property": "Bader charges", "method": {"name": "r²SCAN+rVV10, with Bader's analysis of the density", "program": "our DFT code", "known_error": "In our tests on over 100 crystals, our DFT code's and VASP's mean charges of an element differed by 0.01 e in the median, and by about 0.3 e at most, in perchlorates, where our DFT code's match a calculation with all the electrons."}, "notes": ["Sites are numbered by element in the order of the structure's list, and are given only where an element's atoms differ by 0.05 e or more.", "A Bader charge is not an oxidation state: in a salt it's usually smaller, and in an alloy it also counts how the atoms share the space.", "Our own script averages the atoms' charges, and gives any maximum of the density on a bond between two like atoms of a non-metal or metalloid to those atoms.", "Electrons between the atoms, as in an electride, count as an atom's unless the density has a maximum there.", "The values leave out spin–orbit coupling."], "structure": {"cell": {"a": 4.773, "c": 11.726}, "sites": [["Li", "1a", 0, 0, 0], ["Ba", "2g", 0, 0.5, 0.2414], ["Ag", "1b", 0.5, 0.5, 0], ["Ag", "2g", 0, 0.5, 0.6366], ["Sb", "1c", 0.5, 0.5, 0.5], ["Sb", "1d", 0, 0, 0.5], ["Sb", "2g", 0, 0.5, 0.8693]], "relaxed_in": "r²SCAN+rVV10", "starting_structure": "a calculated one from the Alexandria database"}, "values": {"mean_charges_e": {"Li": 0.86, "Ba": 1.32, "Ag": -0.28, "Sb": -0.66}, "charges_of_unlike_sites_e": {"Sb1": -0.27, "Sb2": -0.26, "Sb3": -1.06}, "mean_basin_volumes_Å3": {"Li": 3.9, "Ba": 28.0, "Ag": 23.2, "Sb": 34.4}}, "ground_state": {"method": "r²SCAN+rVV10", "program": "our DFT code", "energy_above_hull_meV_per_atom": 5, "magnetic_order": "none"}, "run_times": {"this_property": ["Our DFT code, r²SCAN+rVV10 single point with Bader charges (10 atoms, 384 k-points): 55 s on 4 vCPUs (Intel Xeon)."]}}